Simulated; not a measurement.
{"formula": "OsBr2Cl2", "space_group": "Cmmm", "property": "magnetic ground state among collinear orders", "method": {"name": "r²SCAN+rVV10", "program": "dft", "known_error": "On insulators without a U in our tests, it told rightly whether a magnet has a net moment or is an antiferromagnet in 124 of 135, missed measured ordered moments by 0.4 μB on average, and gave an order to 9 of 22 that really have none. Its competing phases and elements may have used any of our builds. Put on one zero, their energies agreed within 0.13 meV per atom in nine of ten, but about one magnetic run in fifty ended in another state."}, "notes": ["The moments are spins alone, and a site's is that within a sphere whose radius is about 0.4 of its atom's shortest bond. That holds only a third to three quarters of a 4d or 5d ion's spin.", "The values with spin–orbit coupling rest on a further run, with no atom moved and the spins started along c. All the others leave it out.", "Without a U, the gap in r²SCAN+rVV10 of a compound with moments on an open d shell can be several times too narrow.", "The magnetic orders were compared without spin–orbit coupling, which is strong on Os, and can change which is lowest."], "caution": "Some of these results are doubtful; see the notes after them.", "structure": {"cell": {"a": 7.929, "b": 8.513, "c": 3.745}, "sites": [["Os", "2a", 0, 0, 0], ["Br", "4j", 0, 0.1978, 0.5], ["Cl", "4g", 0.2862, 0, 0]], "relaxed_in": "r²SCAN+rVV10", "starting_structure": "a calculated one, made by putting other elements into a structure from the Materials Project or the Crystallography Open Database and relaxing it with the learned potential PET-OMat"}, "values": {"magnetic_order": "antiferromagnetic", "kind_of_order_is_decided_in_this_method": true, "net_moment_μB_per_formula_unit": 0.0, "site_moments_μB": {"Os": [1.07, -1.07], "Cl": [0.16, -0.16]}, "with_spin_orbit": {"sizes_of_spin_moments_μB": {"Os": 1.01, "Cl": 0.15}}, "without_it_on_the_same_k_points": {"sizes_of_spin_moments_μB": {"Os": 1.07, "Cl": 0.16}}, "list_of_orders": [{"order": "the ground state's order (spins opposed in none of the Os–Os pairs at 3.75 Å and all at 5.85 Å)", "energy_meV_per_magnetic_atom": -16.9}, {"order": "spins opposed in half of the Os–Os pairs at 3.75 Å and all at 5.85 Å", "energy_meV_per_magnetic_atom": -15.9}, {"order": "spins opposed in all of the Os–Os pairs at 3.75 Å and half at 5.85 Å", "energy_meV_per_magnetic_atom": -13.2}, {"order": "spins opposed in all of the Os–Os pairs at 3.75 Å and none at 5.85 Å", "energy_meV_per_magnetic_atom": -12.3}, {"order": "parallel spins", "energy_meV_per_magnetic_atom": 0}]}, "ground_state": {"method": "r²SCAN+rVV10", "program": "dft", "energy_above_hull_meV_per_atom": 0}, "notes_on_the_results": {"notes": ["By their coarse meshes of k-points, the list's energies can be several meV off.", "Spins are parallel out to 3.74 Å, and opposed in all of the Os–Os pairs at 5.82 Å and in all at 6.92 Å. The spins form alternating (010) layers, 4.3 Å apart.", "This is the lowest state found from 13 collinear starts. The list's distances and energies, per Os, are from rougher runs with fewer k-points, on the structure relaxed from parallel spins. With the two compared states relaxed and with the full k-points, this state lies 17.6 meV per Os below parallel spins. The list leaves out further states, from −11.0 up.", "By the formula's charges, its Os has four 5d electrons, and in an octahedron spin–orbit coupling usually leaves such an ion with no moment (J = 0). So the real crystal may well have no moments on Os, and no order of them. In our tests K₂OsBr₆ and Ba₂YIrO₆ kept their moments even with the coupling, though both are really non-magnetic (Warzanowski et al., doi:10.1103/PhysRevB.108.125120, 2023; and Hammerath et al., arXiv:1707.06027, 2017)."]}}